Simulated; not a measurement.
{"step": "RuF5* + BH2* → RuF4* + BH2F*", "face": "Ru(0001)", "about": "Part of a network of reactions for the thermal atomic layer deposition of Ru on itself. The slab was cut from the crystal at rev-vdW-DF2's lattice (a = 2.711, c = 4.276 Å), and is 6.4 Å thick, with its lowest 50% of atoms held. In rev-vdW-DF2's tests of this slab with Cl, CO and an adatom, a finer k-mesh than the energies' moved an energy of adsorption by up to 0.01 eV (0.5%), a wider cell (where the site was the same) by 0.01 eV (0.6%), and more held layers by 0.07 eV (3.3%), where the percentages are of those energies' mean size.", "method": "Plane-wave PAW DFT in our DFT code. rev-vdW-DF2 made the structures and vibrations, from starts that learned potentials proposed, and r²SCAN+rVV10, optB88-vdW and RPBE are single points on those structures. optB88-vdW is close kin to rev-vdW-DF2, so their agreement shows little, and RPBE has no dispersion, so it binds large fragments too weakly. A star marks what is adsorbed. Each fragment is alone in its cell on a clean face, where a film that grows is crowded and rough. Energies are electronic, with no zero-point energy unless they say so. The slab is Ru64, with its lowest 32 atoms held, in a cell of 1.02 nm² by 22.5 Å, with a dipole correction. Its k-mesh is 2×2 shifted for structures and 3×3 shifted for energies, which are extrapolated from a Gaussian smearing of 0.2 eV. Each energy had a search for lower electronic states. rev-vdW-DF2's also tested for a magnet, and the other methods have spin only where it found one. Wavenumbers are with the slab held still, so by the reduced mass the stretch of a bond to one of its atoms is too low, by up to about half where that atom is much the lighter. Reactants and products are each at their lowest found, and apart, from runs that aren't among those timed here. For a metal complex that any cycle doses, a whole silane, H2, O2, O3 and N2O, that is only among the forms in which it lands from the gas. Atoms count as bonded within 1.22 times the sum of their covalent radii plus 0.1 Å, and hollows of different stacking aren't told apart.", "search": "The learned potential PET-MAD began 18 scans and 40 guesses with the bonds half made, and refined the lowest, which it also tried at 24 other places. Another learned potential climbed from 32 copies of the lowest tops. DFT tried 3 of the lowest paths, and a lower one may exist. Moves between sites and conformers are taken to be faster than the step. One calculator jumped between all these structures, which is the likely cause of any warning on its trajectory's energy.", "known_errors": ["Against 15 barriers of small molecules on Ru, Rh, Ir and NiAl, derived from measurements (three are those of functionals that match molecular beams, one of them RPBE), the mean absolute error was 0.41 eV (46% of the mean size) in rev-vdW-DF2, 0.50 (55%) in r²SCAN+rVV10, 0.35 (39%) in optB88-vdW and 0.16 (18%) in RPBE. On average rev-vdW-DF2 put the 7 from the gas 0.56 eV (77%) too low, the 5 splittings on the surface 0.29 eV (31%) too low and the 3 recombinations 0.28 eV (22%) too high. In rev-vdW-DF2, 29 differences between them of over 0.2 eV (0.87 on average) were 58% off, and 86% had the right sign. So rev-vdW-DF2 missed our pass mark (0.2 eV and 25%, with differences under 50% off and 85% right in sign). RPBE met it. Trends between faces are barely tested. No measured case had a halogen, a precursor or a large ligand, or was on Mo or a silicide.", "In all 26 whole reactions that were checked against tabulated enthalpies (of metal halides, carbonyls and RuO₄), all four methods put the way from the gaseous precursor to the film too far uphill, by a mean 1.6 to 1.9 eV a molecule (47% to 57% of the mean size). Their spread doesn't show this error, and how it's shared among the steps is unknown.", "A random 162 steps were searched again on PET-MAD alone, about three times as hard and from another seed. In rev-vdW-DF2 its top was over 0.1 eV lower (about 14% of a typical barrier) in 24, and that much higher in 11. Only 10 of the lower ones were converged saddles that lead to the products, and those were at most 0.5 eV lower.", "As a test of the program alone, VASP made r²SCAN+rVV10 single points on the same structures for 1099 steps of smaller fragments without spin. Its barriers differed from our DFT code's by a mean 0.004 eV (0.6% of their mean size), and by at most 0.03."], "outcome": "The top is a saddle that was converged on DFT's forces, with a negative curvature along its mode. DFT relaxations from its two sides gave the structures before and after it. Those could stop at 0.05 eV/Å, so either may be a shelf and no true minimum.", "top_above_the_reactants_eV": {"rev-vdW-DF2": 0.4, "r²SCAN+rVV10": 0.46, "optB88-vdW": 0.39, "RPBE": 0.46, "range": "0.07 eV, 16% of their mean size (0.07 eV without RPBE)"}, "reaction_energy_eV": {"rev-vdW-DF2": -1.29, "r²SCAN+rVV10": -1.27, "optB88-vdW": -1.33, "RPBE": -1.34, "range": "0.07 eV, 5% of their mean size (0.06 eV without RPBE)", "signs": "agree"}, "rates": {"about": "By transition-state theory, at kT/h over the highest in free energy of the top and the two sides, with no tunnelling, diffusion or count of equivalent paths. Where two fragments meet, a constant is per site, and is to be multiplied by both coverages. The adsorbate's atoms vibrate harmonically on a rigid slab, with imaginary modes and those under 50 cm⁻¹ raised to that, which understates the entropy of what is loosely bound.", "°C": [200, 300, 400], "forward": {"rev-vdW-DF2_zero_point_change_to_the_top_eV": 0.0, "rev-vdW-DF2_prefactor_over_the_top_at_300_°C_per_s": "3.0e+12", "log10_rate_constant_per_s": {"rev-vdW-DF2": [8.2, 9.0, 9.5], "r²SCAN+rVV10": [7.6, 8.4, 9.1], "optB88-vdW": [8.3, 9.0, 9.6], "RPBE": [7.6, 8.5, 9.1], "range": [0.7, 0.6, 0.5], "range_without_RPBE": [0.7, 0.6, 0.5]}}, "backward": {"rev-vdW-DF2_zero_point_change_to_the_top_eV": 0.07, "rev-vdW-DF2_prefactor_over_the_top_at_300_°C_per_s": "3.5e+11", "log10_rate_constant_per_s": {"rev-vdW-DF2": [-7.1, -3.9, -1.7], "r²SCAN+rVV10": [-7.5, -4.2, -2.0], "optB88-vdW": [-7.4, -4.2, -1.9], "RPBE": [-8.3, -4.9, -2.5], "range": [1.2, 1.0, 0.8], "range_without_RPBE": [0.4, 0.3, 0.3]}}}, "in_rev-vdW-DF2": {"apart": {"RuF5*": "Ru to 3 Ru; F to 1 Ru (×4)", "BH2*": "B to 3 Ru; H to 1 Ru (×2)", "RuF4*": "Ru to 1 Ru; F to 1 Ru (×4)", "BH2F*": "B to 3 Ru; H to 1 Ru (×2)"}, "along_the_path": {"before": {"eV_against_the_top_on_the_structures_mesh": -0.04, "parting_Ru1–F3_Å": 2.03, "forming_F3–B7_Å": 2.44, "bonded": "Ru to 4 Ru; F to 1 Ru (×4); B to 3 Ru; H to 1 Ru (×2)"}, "top": {"eV_against_the_top_on_the_structures_mesh": 0.0, "parting_Ru1–F3_Å": 2.06, "forming_F3–B7_Å": 2.06, "bonded": "Ru to 3 Ru; F to 1 Ru (×4); B to 3 Ru; H to 1 Ru (×2)"}, "after": {"eV_against_the_top_on_the_structures_mesh": -2.45, "parting_Ru1–F3_Å": 3.22, "forming_F3–B7_Å": 1.32, "bonded": "Ru to 3 Ru; F to 2 Ru; F to 1 Ru (×2); B to 3 Ru; H to 3 Ru (×2)"}}, "at_the_top": {"bonds_to_the_slab_Å": {"Ru1–Ru(s)": [2.54, 2.54, 3.02], "F3–Ru(s)": [2.22], "F4–Ru(s)": [2.11], "F5–Ru(s)": [2.12], "F6–Ru(s)": [2.13], "B7–Ru(s)": [2.06, 2.06, 2.24], "H8–Ru(s)": [1.89], "H9–Ru(s)": [1.89]}, "own_bonds_Å": {"Ru1–F2": 1.89, "Ru1–F3": 2.06, "Ru1–F4": 2.04, "Ru1–F5": 2.01, "Ru1–F6": 2.01, "B7–H8": 1.29, "B7–H9": 1.29}, "bader_charge_e": -1.43, "bader_charges_e": {"Ru1": 1.43, "F2": -0.53, "F3": -0.61, "F4": -0.6, "F5": -0.6, "F6": -0.59, "B7": 0.87, "H8": -0.41, "H9": -0.4}, "work_function_eV": {"clean": 5.3, "with_it": 6.31}, "d_band_centre_of_the_bonded_atoms_when_clean_eV": -1.46, "largest_move_of_a_slab_atom_Å": 0.14, "wavenumbers_cm-1": "126i 61 86 113 129 160 185 202 206 238 267 296 318 354 375 412 438 458 468 483 585 598 686 797 1124 1922 2005", "structure_Å": "Ru1 0.00 0.00 2.14; F2 -0.14 0.09 4.02; F3 1.77 -1.05 2.31; F4 -1.74 1.06 2.09; F5 -1.15 -1.64 2.12; F6 1.04 1.72 2.11; B7 1.90 -2.88 1.39; H8 3.02 -3.27 1.91; H9 0.80 -3.33 1.88; Ru(s) -0.89 -1.17 0.06; Ru(s) 1.95 -1.05 0.09; Ru(s) 0.61 1.34 0.06; Ru(s) -2.13 1.25 0.03; Ru(s) 0.51 -3.54 0.03; Ru(s) 3.36 -3.49 0.06"}}, "notes": ["Past the top further bonds part, to give RuF3* + BF* + F* + 2 H*, so the path doesn't end at the equation's products, and any backward rate follows only from detailed balance."], "run_times": ["a search for a fragment's poses with the learned potential PET-MAD (70 atoms): 633 s on 16 vCPUs (AMD EPYC).", "a search for a step's saddles with the learned potential PET-MAD (73 atoms): 1,337 s on 16 vCPUs (Intel Xeon).", "rev-vdW-DF2 search for a saddle and its ends in our DFT code, with the learned potential PET-MAD choosing the steps, 2 runs (73 atoms): 1,567 to 3,302 s each on 16 vCPUs (Intel Xeon).", "rev-vdW-DF2 relaxation of a slab in our DFT code (64 atoms): 29 s on 16 vCPUs (AMD EPYC).", "rev-vdW-DF2 single point on a slab in our DFT code, with a search for lower electronic states, 3 runs (64 to 73 atoms): 16 to 310 s each on 16 vCPUs (AMD EPYC).", "r²SCAN+rVV10 single point on a slab in our DFT code, with a search for lower electronic states, 2 runs (64 to 73 atoms): 130 to 707 s each on 16 vCPUs (AMD EPYC, Intel Xeon).", "optB88-vdW single point on a slab in our DFT code, with a search for lower electronic states, 2 runs (64 to 73 atoms): 32 to 49 s each on 16 vCPUs (AMD EPYC).", "RPBE single point on a slab in our DFT code, with a search for lower electronic states, 2 runs (64 to 73 atoms): 24 to 144 s each on 16 vCPUs (AMD EPYC, Intel Xeon).", "searches for saddles and their ends with a learned potential, and not DFT (73 atoms): 23 s on one shared H100.", "rev-vdW-DF2 force constants of an adsorbate by finite differences in our DFT code, 2 runs (73 atoms): 248 to 753 s each on 16 vCPUs (AMD EPYC, Intel Xeon)."]}